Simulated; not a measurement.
{"formula": "CaMgPdAg", "space_group": "F-43m", "property": "optical response and colour of a metal", "method": {"name": "r²SCAN", "program": "dft", "known_error": "In our tests on 21 metals, its reflectance near 633 nm missed the measured one by 4 percentage points in the median, but by 19 to 28 in copper, TiN and AuAl₂, and in an earlier test by 38 in VN."}, "notes": ["The spectrum is that of independent particles, without local fields or spin–orbit coupling. The free electrons' damping isn't calculated, but taken as 0.1 eV. The transitions between bands are smeared by 0.1 eV, and their lifetimes, which would smooth peaks and dips, are left out.", "A reflectance is a flat surface's at normal incidence, and the colour is that of its mirror reflection in daylight. They and ε are means over polarisations. The film is free-standing and has that mean ε, and the sunlight is AM1.5G. The sphere is far smaller than the wavelength, and a value for a range is a mean over photon energy.", "r²SCAN puts the filled d bands of Ag too high, so any transitions from them begin too low, in a true metal by some tenths of an eV.", "The lowest plasmon is taken as the first energy at which ε₁ rises through zero with an ε₂ under 2, or under 5 if that zero is sharp. The strongest peak of energy loss can lie far higher. Over 8 eV ε₁ often grazes zero, so the plasmon can be many eV wide, and another zero could have counted. Its energy hasn't been tested against measurement."], "structure": {"cell": {"a": 6.85}, "sites": [["Ca", "4a", 0, 0, 0], ["Mg", "4b", 0.5, 0.5, 0.5], ["Pd", "4c", 0.25, 0.25, 0.25], ["Ag", "4d", 0.75, 0.75, 0.75]], "relaxed_in": "r²SCAN", "starting_structure": "a calculated one from the Alexandria database"}, "values": {"unscreened_plasma_energy_of_free_electrons_eV": 6.56, "lowest_plasmon_eV": 8.36, "interband_onset_eV": null, "reflectance_percent": {"450 nm": 50, "550 nm": 85, "633 nm": 91, "650 nm": 91}, "permittivity_at_633_nm": {"ε1": -13, "ε2": 2.6}, "interband_ε2": {"0.5 eV": 109, "0.75 eV": 65, "1 eV": 21, "1.25 eV": 9.3, "1.5 eV": 5.1, "2 eV": 1.9, "3 eV": 4.7, "5 eV": 2.8}, "plasmonic_quality_−ε1/ε2_at_633_nm": 5.1, "colour_CIELAB": {"L*": 93, "a*": -1, "b*": 26, "C*": 26}, "sunlight_absorbed_by_an_opaque_piece_percent": 18, "daylight_through_a_10_nm_film_percent": 63, "absorption_of_a_small_sphere_in_water_um2_per_um3": {"400 to 700 nm": 44, "700 to 1350 nm": 1.3}, "mean_interband_ε2_from_800_to_2500_nm": 36}, "ground_state": {"method": "r²SCAN", "program": "dft", "energy_above_hull_meV_per_atom": 101, "magnetic_order": "none"}, "notes_on_the_results": {"notes": ["The mean ε₁ first rises through zero at 4.93 eV, but with an ε₂ of 2.9 that is too damped to count as a plasmon. With such a loss a zero counts only if its width is under a fifth of its energy, and this one's width is 2.22 eV. The lowest zero that is sharp, or has little loss, is the plasmon at 8.36 eV.", "Up to 8 eV, the mean ε₂ of the transitions between bands has local peaks of 110 at 0.5 eV, 4.7 at 3.0 eV and 3.8 at 6.6 eV. It is already over 1 at 0.3 eV, the lowest energy that is looked at, so no onset is given. A clear window, in which it stays under 1 just above the plasmon, is looked for only where the plasmon lies under 5 eV.", "Between 0.5 and 5 eV, a small sphere of it in water absorbs with its most prominent peak at 3.72 eV, where its cross-section for each volume is 94 μm² per μm³ and ε is −1.9 + 3.5i. The sphere's plasmon needs ε₁ near −3.5 and a small ε₂."]}, "run_times": {"this_property": ["r²SCAN single point with independent-particle optics (4 atoms, 9×9×9 k-mesh, 64 bands, k·p interpolation between the k-points): 37 s on 4 vCPUs (Intel Xeon)."]}}